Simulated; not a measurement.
{"formula": "Er2SiO4Se", "space_group": "Pbcm", "property": "lattice thermal conductivity", "of": {"temperature_K": 600}, "method": {"name": "the phonons' Boltzmann equation with three-phonon, four-phonon and isotope scattering, and wave-like tunnelling between branches, on forces from r²SCAN", "program": "Our DFT code, phono3py 4.13 and FourPhonon 1.3, with our own scripts for the force constants", "known_error": "In our test of r²SCAN near 300 K on 44 crystals that are bonded in three dimensions, it lay typically 13% above single crystals' measured values and 50% above polycrystals', and one in ten was off by a factor of 2."}, "notes": ["The crystal is taken as perfectly ordered, and any mixing of its elements on one kind of site, as in a solid solution, would usually lower the conductivity, and greatly if their masses differ widely.", "The conductivity is a mean over directions, for the perfect lattice as it is at 0 K, whether or not that survives to this temperature.", "The force constants were fitted to the forces in 46 randomly displaced supercells, with Born charges found by perturbation theory in our DFT code with r²SCAN.", "The strongest bonds set the cubic forces' share, which says little of a loosely held atom.", "The carriers' medians are weighted by the heat that each mode carries, and that of the free path needn't be the product of the other two. These medians follow whichever modes still carry the heat, so more scattering can raise them.", "Branches are counted from the lowest at each wavevector.", "The phonons' mesh has 147 wavevectors, and a listed mode's share of the heat is that of all its equivalent wavevectors together. The modes nearest Γ also stand for the longer waves that the mesh misses, so their shares, and those of the lowest frequencies, depend on the mesh.", "Tunnelling between branches is in the conductivity, and is left out of the shares of the heat and of the medians.", "The 4f levels of Er, which scatter phonons and hold heat in a real crystal, are left out.", "An element's sites are numbered in the order in which the structure lists them.", "Wavevectors q are in the reciprocal axes of the conventional cell.", "Our tests of these vibrations against measurement had no crystal with a partly filled 4f shell in the core.", "The remaining notes are on the crystal's structure and ground state.", "Er is calculated as trivalent, with its 4f electrons held in the core, so their moment and levels are left out. Its PAW file is pslibrary's, regenerated with an added f projector that was set by agreement with VASP.", "The gap in r²SCAN is usually too narrow, but the 4f levels that are left out, above all Pr's and Tb's, can really lie inside a wide gap, and make the real one narrower still."], "values": {"conductivity_W_per_m_K": 1.6, "conductivity_by_axis_W_per_m_K": {"a": 1.4, "b": 2.1, "c": 1.3}, "isotopically_pure_conductivity_W_per_m_K": 1.6, "conductivity_in_100_nm_grains_W_per_m_K": 1.4, "conductivity_by_axis_within_one_100_nm_grain_W_per_m_K": {"a": 1.2, "b": 1.9, "c": 1.2}, "frequency_below_which_heat_is_carried_in_100_nm_grains_cm-1": {"50%": 68, "90%": 384}, "percent_of_heat_by_the_lowest_three_branches_in_100_nm_grains": 46, "lattice_thermal_diffusivity_mm2_per_s": 0.58, "isochoric_heat_capacity_MJ_per_m3_K": 2.77, "heat_carriers": {"median_free_path_nm": 6.2, "median_speed_km_per_s": 2.2, "median_lifetime_ps": 3.2, "percent_of_heat_capacity_that_carries_half_the_heat": 0.95}, "frequency_below_which_heat_is_carried_cm-1": {"50%": 56, "90%": 337}, "percent_of_heat_by_frequency_cm-1": {"0 to 50": 44, "50 to 100": 26, "100 to 150": 10, "150 to 200": 5, "200 to 250": 1, "250 to 300": 2, "300 to 350": 3, "350 to 400": 1, "400 to 450": 1, "450 to 500": 2, "over 500": 5}, "percent_of_heat_by_branch": {"1": 17, "2": 21, "3": 15, "4": 2, "5": 3, "6": 2, "7 to 96": 41}, "modes_that_carry_the_most_heat": [{"branch": 3, "at": "q = (0, 1/7, 0)", "equivalent_wavevectors": 2, "frequency_cm-1": 39, "speed_km_per_s": 5.3, "lifetime_ps": 13, "percent_of_heat": 5.4}, {"branch": 3, "at": "q = (1/7, 0, 0)", "equivalent_wavevectors": 2, "frequency_cm-1": 40, "speed_km_per_s": 4.5, "lifetime_ps": 11, "percent_of_heat": 4.0}, {"branch": 2, "at": "q = (0, 1/7, 0)", "equivalent_wavevectors": 2, "frequency_cm-1": 22, "speed_km_per_s": 3.1, "lifetime_ps": 22, "percent_of_heat": 3.1}, {"branch": 3, "at": "q = (1/7, 1/7, 0)", "equivalent_wavevectors": 4, "frequency_cm-1": 54, "speed_km_per_s": 4.1, "lifetime_ps": 5.5, "percent_of_heat": 2.8}, {"branch": 1, "at": "q = (0, 1/7, 0)", "equivalent_wavevectors": 2, "frequency_cm-1": 20, "speed_km_per_s": 2.7, "lifetime_ps": 25, "percent_of_heat": 2.8}, {"branch": 2, "at": "q = (1/7, 1/7, 0)", "equivalent_wavevectors": 4, "frequency_cm-1": 32, "speed_km_per_s": 2.7, "lifetime_ps": 12, "percent_of_heat": 2.7}, {"branch": 2, "at": "q = (1/7, 0, 0)", "equivalent_wavevectors": 2, "frequency_cm-1": 25, "speed_km_per_s": 2.9, "lifetime_ps": 17, "percent_of_heat": 2.6}, {"branch": 2, "at": "q = (0, 1/7, 1/3)", "equivalent_wavevectors": 4, "frequency_cm-1": 40, "speed_km_per_s": 3.0, "lifetime_ps": 6.9, "percent_of_heat": 2.4}], "heat_capacity_weighted_anharmonic_linewidth_percent_of_frequency": 3.8, "cubic_forces_at_classical_thermal_displacements_percent_of_harmonic": 20, "four_phonon_percent_of_heat_carrying_phonons_scattering": 9, "tunnelling_percent_of_conductivity": 24}, "structure": {"cell": {"a": 5.948, "b": 6.859, "c": 10.692}, "sites": [["Er", "4c", 0.1079, 0.25, 0], ["Er", "4d", 0.368, 0.5272, 0.25], ["Si", "4c", 0.6126, 0.25, 0], ["O", "8e", 0.2229, 0.5674, 0.0317], ["O", "8e", 0.4446, 0.2414, 0.6212], ["Se", "4d", 0.0751, 0.871, 0.25]], "relaxed_in": "r²SCAN", "starting_structure": "a calculated one from the Materials Project"}, "ground_state": {"method": "r²SCAN", "program": "our DFT code", "energy_above_hull_meV_per_atom": 2, "magnetic_order_without_4f_moments": "none"}, "notes_on_the_results": {"notes": ["The conductivity would be 8% higher without four-phonon scattering, and unchanged in the relaxation-time approximation.", "Our own correction for the longest sound waves, which phono3py's mesh samples poorly, gives 11% of the conductivity.", "The grains' walls are taken to scatter every phonon. The conductivity in grains includes 0.39 W/(m K) of tunnelling, which was calculated again with the walls' scattering added to the modes' widths. The values by axis within one grain include tunnelling.", "Tunnelling isn't calculated again for the mean values without four-phonon scattering and with one isotope of each element, but is held at 0.39 W/(m K).", "By the fitted force constants, the lowest optical mode at Γ is 50 cm⁻¹, with 85% of its kinetic energy on Er (82% on Er1); and the lowest mode of the waves that double the cell, at q = (0, 0, 1/2), is 41 cm⁻¹, moving the atoms mostly along b, with 70% of its kinetic energy on Er (45% on Er1 and 25% on Er2), 15% on Se and 10% on O. A mode can be low because its atoms are heavy, so these shares needn't show which atom is held most loosely.", "A separate calculation of its harmonic spectrum, by frozen waves, found no imaginary mode at its own wavevectors."]}, "run_times": {"this_property": ["Drawing of randomly displaced supercells: 2 s on 4 vCPUs (AMD EPYC).", "Our DFT code, r²SCAN single point, 50 runs: from 9 s (96 atoms, 2 k-points) to 61 s (160 atoms, 6 k-points) on 16 vCPUs (AMD EPYC), summing to 20 min.", "Our DFT code, r²SCAN DFPT permittivity and Born charges with their ground state (32 atoms, 24 k-points, 192-point k-mesh for the field's response in a reduced basis): 5.8 min on 16 vCPUs (AMD EPYC).", "phono3py and FourPhonon, phonon Boltzmann transport with three-phonon scattering and randomly sampled four-phonon processes, after a fit of force constants to given forces (32 atoms, 147 three-phonon q-points): 8.9 min on 16 vCPUs (AMD EPYC).", "Together these used 9.2 vCPU-hours."]}}